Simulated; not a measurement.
{"formula": "CaMnIn5", "space_group": "P4/mmm", "property": "relaxed structure and formation energy", "method": {"name": "r²SCAN", "program": "dft", "known_error": "On magnetic metals in our tests, it missed measured formation enthalpies by 0.08 eV per atom and volumes by 2% on average. Its competing phases and elements may have used any of our builds. Put on one zero, their energies agreed within 0.13 meV per atom in nine of ten, but about one magnetic run in fifty ended in another state."}, "notes": ["A learned potential took the relaxation's first steps, and DFT finished it. No distortion of lower symmetry was looked for, except any that an order of spins or orbitals brings, so the crystal may be unstable against one.", "The hull is built from a list of measured and predicted phases of these elements, in the same method. Most of those were relaxed by a learned potential and then loosely by DFT, which in a few left the potential's cell as it was.", "In our tests the cohesive energies of 22 transition metals missed by 0.4 eV per atom on average, and a compound carries its elements' errors in proportion.", "The states at the Fermi level are averaged over about 0.1 eV.", "A label such as In1 counts that element's sites, in the structure's order.", "Our list of phases has no other structure of this formula, so none was compared.", "r²SCAN can give a metal moments that are too large, or that the real one lacks, and can choose the wrong order."], "caution": "Some of these results are doubtful; see the notes after them.", "structure": {"cell": {"a": 4.738, "c": 7.594}, "sites": [["Ca", "1a", 0, 0, 0], ["Mn", "1b", 0, 0, 0.5], ["In", "1c", 0.5, 0.5, 0], ["In", "4i", 0, 0.5, 0.2969]], "relaxed_in": "r²SCAN", "before_relaxation": {"source": "a calculated one from the Alexandria database", "space_group": "P4/mmm", "cell": {"a": 4.737, "c": 7.641}, "sites": [["Ca", "1a", 0, 0, 0], ["Mn", "1b", 0, 0, 0.5], ["In", "1c", 0.5, 0.5, 0], ["In", "4i", 0, 0.5, 0.2995]]}}, "values": {"formation_energy_eV_per_atom": -0.262, "energy_above_hull_meV_per_atom": 16, "cohesive_energy_eV_per_atom": 2.73, "band_gap_eV": 0.0, "states_at_fermi_level_per_eV_per_atom": 0.41, "unenhanced_sommerfeld_coefficient_mJ_per_K2_per_mol_of_atoms": 0.95, "density_g_per_cm3": 6.52, "volume_Å3_per_atom": 24.35, "magnetic_order": "ferromagnetic", "kind_of_order_is_decided_in_this_method": false, "net_moment_μB_per_formula_unit": 3.53, "dimensions_of_bonding": 3, "is_polar": false, "nearest_neighbours_Å": {"Mn–In": 2.83, "In–In": 3.09, "Ca–In": 3.27}, "neighbours": {"Ca": "12 In (8 at 3.27 and 4 at 3.35 Å)", "Mn": "8 In at 2.83 Å [cube]", "In1": "8 In at 3.27 Å and 4 Ca at 3.35 Å [cuboctahedron]", "In2": "2 Mn at 2.83 Å, 7 In (1 at 3.09, 2 at 3.27 and 4 at 3.35 Å) and 2 Ca at 3.27 Å"}, "shortest_distances_of_other_pairs_Å": {"Ca–Mn": 3.8}, "lowest_mixture_of_other_formulas": [{"formula": "CaIn2", "space_group": "P6_3/mmc", "share_of_atoms": 0.429, "formation_energy_eV_per_atom": -0.594, "structure_is_from": "the Materials Project"}, {"formula": "MnIn4", "space_group": "Im-3m", "share_of_atoms": 0.429, "formation_energy_eV_per_atom": -0.039, "structure_is_by_analogy": true}, {"formula": "Mn2In3", "space_group": "P-3m1", "share_of_atoms": 0.143, "formation_energy_eV_per_atom": -0.052, "structure_is_by_analogy": true}], "energy_above_that_mixture_meV_per_atom": 16}, "notes_on_the_results": {"notes": ["The formation energy is relative to fcc Ca, antiferromagnetic δ-Mn (lower in r²SCAN than its usual form) and tetragonal In.", "The magnetic order is undecided, since the lowest states are too close to rank with confidence."]}, "run_times": {"relaxation_and_ground_state": ["The learned potential PET-OMat, first guess at the structure, which DFT may not use (7 atoms): 16 s on 4 vCPUs (AMD EPYC).", "r²SCAN single point, 6 runs (spin-polarised): from 9 s (7 atoms, 75 k-points) to 24 s (14 atoms, 128 k-points, light settings) on 4 vCPUs (AMD EPYC), summing to 1.8 min.", "r²SCAN single point, 5 runs (spin-polarised): from 10 s (14 atoms, 128 k-points, light settings) to 30 s (28 atoms, 128 k-points) on 16 vCPUs (AMD EPYC), summing to 95 s.", "r²SCAN relaxation, 3 runs (spin-polarised, 4 steps): from 8 s (7 atoms, 216 k-points) to 32 s (7 atoms, 512 k-points) on 16 vCPUs (AMD EPYC), summing to 56 s.", "r²SCAN single point with band energies (7 atoms, 512 k-points, bands at 144 k-points, spin-polarised): 15 s on 16 vCPUs (AMD EPYC).", "Together these used 53 vCPU-minutes."]}}